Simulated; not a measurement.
{"formula": "CeZrN2Te", "space_group": "P2_1/m", "property": "orbital make-up of the electronic states", "method": {"name": "r²SCAN, with Löwdin's projections of the states", "program": "our DFT code", "known_error": "In our tests on 61 crystals, our DFT code and VASP agreed within 0.05 eV on a centre and 1 point on a share nine times in ten, but another choice of orbitals often changes a share by 10 to 60% of itself, and typically moves a centre by 0.1 eV, or by 0.3 for an early metal's d and 0.7 for a metal's p."}, "notes": ["Our DFT code projects the states on free atoms' orbitals, made orthogonal by Löwdin's method, and our own script averages over energy, so counts and shares are approximate.", "A shell's centre is the mean energy of the middle 80% of its filled states, over all its element's atoms, and its marks are the means around their 10% and 90% points. Its count includes its share of the bonds, so a formally empty shell has one too.", "What a shell has below the lowest energy that is counted, as in the 2s bands of N, O and F, is left out, so its count can be short.", "Energies are from the valence-band top, and states are counted down to −12 eV, or −17 for Te 5s. A shell may have gaps between its marks, so its centre is a mean and needn't be a level. Weight in a distant band can pull a mark far out, and the centre too.", "The shares of the highest filled and the lowest empty state are means over any states that are degenerate with them. Those within 0.3 eV can differ, since a flatter band nearby can outweigh that state.", "The rest of the states lies in shells that aren't named, such as most elements' outer s, or in no orbital, as between the atoms. Most metals' empty p shells aren't projected on, so their neighbours' counts and shares take in part of that weight.", "The d shell of Ce is wide enough to take in part of the neighbours' states, so its weight in the filled states can be too high.", "These states are calculated without spin–orbit coupling, which would split Ce 4f and Te 5p."], "caution": "The crystal's structure or ground state is in some doubt; see the notes after the results.", "values": {"filled_shells": {"Ce 5d": {"electrons_per_atom": 1.7, "centre_eV": -3.41, "lower_mark_eV": -5.8, "upper_mark_eV": -1.7}, "Ce 4f": {"electrons_per_atom": 1.0, "centre_eV": -1.88, "lower_mark_eV": -3.5, "upper_mark_eV": -0.8}, "Zr 4d": {"electrons_per_atom": 2.1, "centre_eV": -3.5, "lower_mark_eV": -4.8, "upper_mark_eV": -1.8}, "N 2p": {"electrons_per_atom": 3.9, "centre_eV": -3.11, "lower_mark_eV": -4.5, "upper_mark_eV": -1.4}, "Te 5s": {"electrons_per_atom": 1.7, "centre_eV": -10.69, "lower_mark_eV": -11.1, "upper_mark_eV": -9.8}, "Te 5p": {"electrons_per_atom": 4.6, "centre_eV": -2.18, "lower_mark_eV": -3.9, "upper_mark_eV": -0.9}}, "shares_within_0.3_eV_of_the_valence_band_top_percent": {"Te 5p": 64, "Ce 4f": 22, "N 2p": 8, "Ce 5d": 3, "Zr 4d": 2, "the rest": 2}, "shares_within_0.3_eV_of_the_conduction_band_bottom_percent": {"Ce 4f": 95, "Zr 4d": 2, "Ce 5d": 2, "Te 5p": 1, "N 2p": 1, "the rest": 1}, "shares_of_the_highest_filled_state_percent": {"Te 5p": 61, "Ce 4f": 29, "N 2p": 7, "Ce 5d": 1, "the rest": 1}, "shares_of_the_lowest_empty_state_percent": {"Ce 4f": 94, "Zr 4d": 3, "Ce 5d": 2, "the rest": 1}}, "structure": {"cell": {"a": 6.821, "b": 4.037, "c": 7.677, "beta": 108.51}, "sites": [["Ce", "2e", 0.1729, 0.25, 0.4249], ["Zr", "2e", 0.1377, 0.25, 0.9134], ["N", "2e", 0.9819, 0.25, 0.6255], ["N", "2e", 0.9894, 0.25, 0.1154], ["Te", "2e", 0.5424, 0.25, 0.2357]], "relaxed_in": "r²SCAN", "starting_structure": "a calculated one from the Alexandria database"}, "ground_state": {"method": "r²SCAN", "program": "our DFT code", "energy_above_hull_meV_per_atom": 21, "magnetic_order": "none"}, "notes_on_the_results": {"notes": ["The remaining notes are on the crystal's structure and ground state.", "In r²SCAN, a gap as narrow as this crystal's is often half the real one, or less."]}, "run_times": {"this_property": ["Our DFT code, r²SCAN single point with density of states (10 atoms, 140 k-points, 1,008-point k-mesh for the density of states): 39 s on 16 vCPUs (Intel Xeon)."]}}